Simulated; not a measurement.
{"property": "formation energy and charge levels of a defect in a 2D semiconductor or insulator", "host": "monolayer MoTe₂ (2H)", "formula": "MoTe2", "defect": "Ag on a site of Te", "symbol": "Ag_Te", "series": ["Atoms on a site of Te, in monolayer MoTe₂, with what is put in changing", "Monolayers with Ag on the site of an anion, with the host changing"], "method": "Plane-wave PAW DFT in our DFT code, on a free-standing monolayer that repeats only in its plane, with no symmetry and no vibrations. r²SCAN+rVV10 made 69 rough relaxations in a cell of 36 sites at one k-point, from different sites, remade bonds, random moves and net spins, and from the lowest neutral shapes among 120 relaxations in the learned potential PET-MAD and in another. r²SCAN+rVV10 relaxed the lowest few at each charge in the main cell of 108 sites at Γ, and HSE06, which has no dispersion here, relaxed the lowest few of those, and each charge's shape at the next. r²SCAN+rVV10 also tried HSE06's lowest. rev-vdW-DF2 relaxed only r²SCAN+rVV10's lowest, or failing that HSE06's. Each of these three functionals has its own lattice, which is held. Forces were brought under 0.025 eV/Å. The charges from −2 to +2 were tried. The screened hybrid is a single point on HSE06's structure. It is r²SCAN with a share of exact exchange that follows the sheet's calculated screening, from 5% at short range to 100% at long range. Spin–orbit coupling is only in the values that name it, which are single points with any moment along the normal. Each listed charge's lowest state in the main cell was tested by our DFT code's search for lower electronic states. A charged cell is corrected to a lone defect by our own form of the dielectric-slab correction (after Komsa and others, Phys. Rev. X 4, 031044), with r²SCAN+rVV10's static polarisabilities and the far atoms' potentials.", "lab_check_and_known_error": "This kind missed its lab check for levels, sites and ionisation energies, and passed it for the type of doping. The levels were measured by tunnelling in Mo and W dichalcogenides on substrates, while these sheets are free, and are themselves uncertain by 0.1 to 0.35 eV. With spin–orbit shifts added, HSE06's one-electron levels missed 21 measured depths by 0.30 eV on average (14% of the gap, against a mark of 10%), mostly by being shallower, and ordered 87% of clearly different pairs rightly. Its charge transition levels missed 12 by 0.29 eV (15%), the screened hybrid's by 0.27 (14%), and both ordered only 55% rightly. HSE06 had the measured type of doping in 24 of 26 cases, and the site, shape or spin in 10 of 14, some of them measured on thicker crystals, and two hosts' ionisation energies missed by 3% on average. Before doubtful measurements were set aside those were 25 of 29, 10 of 15 and, for three hosts, 6%. No formation energy was checked against a measurement. In r²SCAN+rVV10, and mostly in Mo and W dichalcogenides, a cell about twice as large moved formation energies and levels by 0.02 eV on average (under 1% of the mean energy or gap), though a shallow carrier's can move by 0.2. In that functional VASP repeated 49 formation energies to 0.02 eV on average (0.7% of their mean size), and 99 levels to under 0.01 eV (0.3% of the gap). In 59 cases from across this kind, a search with three times the starts found an HSE06 state that was over 0.1 eV lower (4% of a typical gap) at 10 of 195 charges, by up to 0.85 eV, though at none in a Mo or W dichalcogenide.", "definitions": "A defect counts as named while its guests stay near their sites and no other atom leaves its own by most of a bond. Other defects of the same atoms, such as swaps, weren't searched in full. Charge transition levels are thermodynamic, between the lowest shapes and spins found at each charge, and include the weakly screened energy of charging a sheet in vacuum. Of the band gaps, only the screened hybrid's and G₀W₀'s have that energy too, so a level just beyond another method's edge (a negative depth) can be inside a free sheet's gap. The screened hybrid's depths can be a few tenths of an eV too large, as its gap is mostly wider than G₀W₀'s and lacks spin–orbit coupling. A substrate or a dielectric would narrow the gap, and make donors and acceptors shallower. A carrier spreads over the cell if its mean weight on the outer half of the atoms is over 60% of that on all. A charge that is only such a carrier isn't counted, and a method that doesn't hold a charge has no value for its levels. A defect that is positive at mid-gap acts as a donor, and one that is negative as an acceptor, while a neutral one may still be a deep trap. There two charges are given where a level lies within 0.1 eV, and a neutral defect's spread carrier counts as given up. The screening length is 2π times the in-plane polarisability. One-electron levels are Kohn–Sham eigenvalues above that method's valence band, aligned by the far atoms with no charge correction. They're among the ten bands on either side of the last filled one, less those that spread over the cell. Without spin or spin–orbit coupling each holds two electrons. HSE06's solid reservoirs have r²SCAN+rVV10's cells, which are scaled to its own minimum unless they hold layers, chains or molecules. In a limit that is rich in one of the host's elements, the monolayer sets the other's, and no further compound is considered. A method in which the monolayer is unstable against its elements has no such limits. Heights count from the bent sheet, and nearest atoms are in Å from the defect's middle, with z along the normal. Moments are Hirshfeld's. A small v is a vacancy.", "notes": ["At the charge +2, r²SCAN+rVV10 didn't hold a further hole at the defect.", "In HSE06 the level to the charge -2 lies well inside the conduction band, and isn't listed."], "host_values": {"lattice_constants_Å": {"HSE06": [3.512], "r²SCAN+rVV10": [3.54], "rev-vdW-DF2": [3.538]}, "bonds_in_HSE06_Å": {"Mo–Te": [2.7]}, "band_gap_eV": {"HSE06": 1.57, "screened hybrid": 1.9, "r²SCAN+rVV10": 1.17, "rev-vdW-DF2": 1.11, "r²SCAN+rVV10 with spin–orbit coupling": 1.04, "G₀W₀ from r²SCAN, on HSE06's structure": 1.67}, "valence_band_from_the_vacuum_eV": {"HSE06": -5.22, "screened hybrid": -5.4, "r²SCAN+rVV10": -5.08, "rev-vdW-DF2": -5.08, "r²SCAN+rVV10 with spin–orbit coupling": -4.95}, "static_screening_length_in_r²SCAN+rVV10_Å": 67.6, "carriers_trapped_by_the_perfect_sheet": {"about": "In the same cells and methods, the sheet with no defect was searched for a pair of holes or of electrons that traps itself, from joined atoms and broken bonds, and in HSE06 for a single carrier, from a few distortions. A positive depth means that they are lower trapped than in the band, and a negative one that the state is metastable. No barrier to trapping was calculated, and none of this was checked against a measurement.", "states": [{"carriers": "an electron", "structure_in_HSE06": "No bond is made or broken. The largest moment is 0.78 μB, on Mo.", "transition": "(0/-1)", "below_the_conduction_band_eV": {"HSE06": -0.06, "screened hybrid": 0.02}}, {"carriers": "two electrons", "structure_in_HSE06": "No bond is made or broken. The largest moment is 0.80 μB, on Mo.", "transition": "(0/-2)", "below_the_conduction_band_eV": {"HSE06": -0.33, "screened hybrid": -0.24}}]}, "formation_energy_eV_per_formula_unit": {"HSE06": -1.0, "r²SCAN+rVV10": -0.66, "rev-vdW-DF2": -0.53}}, "formation_energy_when_neutral_eV": {"from fcc Ag and solid Te (P3_121)": {"HSE06": 2.54, "r²SCAN+rVV10": 2.72, "rev-vdW-DF2": 2.51}, "on the two limits": "They are lower bounds, since a guest's own compounds with the host's elements may form first, which can raise them by several eV.", "Mo-rich, with Ag from fcc Ag": {"HSE06": 2.04, "r²SCAN+rVV10": 2.39, "rev-vdW-DF2": 2.25}, "Te-rich, with Ag from fcc Ag": {"HSE06": 2.54, "r²SCAN+rVV10": 2.72, "rev-vdW-DF2": 2.51}}, "charge_with_the_Fermi_level_at_mid_gap": {"HSE06": "0", "screened hybrid": "0", "r²SCAN+rVV10": "0", "rev-vdW-DF2": "0"}, "charges_stable_within_the_gap": {"HSE06": [1, 0, -1], "screened hybrid": [1, 0, -1]}, "charge_transition_levels": [{"transition": "(+1/0)", "from_the_vacuum_eV": {"HSE06": -4.82, "screened hybrid": -4.77, "r²SCAN+rVV10": -4.81, "rev-vdW-DF2": -4.77, "r²SCAN+rVV10 with spin–orbit coupling": -4.79}, "above_the_valence_band_eV": {"HSE06": 0.4, "screened hybrid": 0.63, "r²SCAN+rVV10": 0.26, "rev-vdW-DF2": 0.31, "r²SCAN+rVV10 with spin–orbit coupling": 0.15}, "below_the_conduction_band_eV": {"HSE06": 1.17, "screened hybrid": 1.27, "r²SCAN+rVV10": 0.91, "rev-vdW-DF2": 0.8, "r²SCAN+rVV10 with spin–orbit coupling": 0.88}}, {"transition": "(0/-1)", "from_the_vacuum_eV": {"HSE06": -4.21, "screened hybrid": -4.14, "r²SCAN+rVV10": -4.18, "rev-vdW-DF2": -4.11, "r²SCAN+rVV10 with spin–orbit coupling": -4.16}, "above_the_valence_band_eV": {"HSE06": 1.01, "screened hybrid": 1.26, "r²SCAN+rVV10": 0.9, "rev-vdW-DF2": 0.97, "r²SCAN+rVV10 with spin–orbit coupling": 0.78}, "below_the_conduction_band_eV": {"HSE06": 0.56, "screened hybrid": 0.64, "r²SCAN+rVV10": 0.28, "rev-vdW-DF2": 0.14, "r²SCAN+rVV10 with spin–orbit coupling": 0.25}}], "agreement_of_the_methods": "HSE06, r²SCAN+rVV10 and rev-vdW-DF2 agree on the sign of the formation energy from the elements, and span 0.21 eV, or 8% of the largest. HSE06, screened hybrid, r²SCAN+rVV10 and rev-vdW-DF2 agree on its charge at mid-gap. From the vacuum, the 4 functionals' (+1/0) levels span 0.05 eV, or 3% of HSE06's gap. From the vacuum, the 4 functionals' (0/-1) levels span 0.10 eV, or 6% of HSE06's gap.", "states": [{"charge": 1, "method": "HSE06", "net_spin_μB": 0, "structure": "One Ag lies 0.23 Å outwards from a site of Te, with 3 Mo at 2.85 Å.", "Bader_charges_e": ["Ag -0.02"], "one_electron_levels_in_the_gap_eV": {"HSE06": ["1.07 (×2): empty, 66% on Mo, 27% on Te, 7% on Ag"], "r²SCAN+rVV10 with spin–orbit coupling": ["0.55 (×4): empty"]}, "charge_correction_eV": 0.67, "nearest_atoms": ["Ag 0.00 0.00 1.96", "Mo 0.00 -1.97 -0.10", "Mo -1.71 0.99 -0.10", "Mo 1.71 0.99 -0.10", "Te -1.71 2.97 1.75", "Te 1.71 -2.97 1.75", "Te 3.43 0.00 1.75", "Te 1.71 2.97 1.75", "Te -1.71 -2.97 1.75", "Te -3.43 0.00 1.75", "Te 0.00 0.00 -1.91"], "next_states_found": [{"higher_by_eV": {"HSE06": 0.45}, "net_spin_μB": 2, "structure": "One Ag lies 0.12 Å outwards and 0.06 Å sideways from a site of Te, with 3 Mo at 2.83 and 2.85 (×2) Å and 2 Te at 3.39 Å."}]}, {"charge": 0, "method": "HSE06", "net_spin_μB": 1, "structure": "One Ag lies 0.16 Å outwards and 0.06 Å sideways from a site of Te, with 3 Mo at 2.83 and 2.85 (×2) Å and 2 Te at 3.38 Å.", "largest_moments_μB": ["Mo 0.69", "Mo 0.68", "Mo -0.22", "Mo -0.22", "Mo -0.06", "Mo -0.06"], "Bader_charges_e": ["Ag -0.04"], "one_electron_levels_in_the_gap_eV": {"HSE06": ["0.27: up, filled, 63% on Mo, 31% on Te, 6% on Ag", "1.18: up, empty, 68% on Mo, 24% on Te, 7% on Ag", "1.29: down, empty, 67% on Mo, 25% on Te, 8% on Ag", "1.47: down, empty, 64% on Mo, 29% on Te, 7% on Ag"], "r²SCAN+rVV10 with spin–orbit coupling": ["0.28: filled", "0.68: empty", "0.79: empty", "0.93: empty"]}, "nearest_atoms": ["Ag 0.00 0.00 1.90", "Mo 1.75 1.01 -0.08", "Mo -1.68 1.11 -0.12", "Mo 0.11 -2.01 -0.12", "Te -1.65 -2.94 1.73", "Te -3.38 0.05 1.73", "Te 1.75 3.00 1.75", "Te 3.48 0.02 1.75", "Te -1.67 3.03 1.77", "Te 1.79 -2.96 1.77", "Te 0.03 0.02 -1.88"]}, {"charge": -1, "method": "HSE06", "net_spin_μB": 2, "structure": "One Ag lies 0.09 Å outwards from a site of Te, with 3 Mo at 2.83 Å.", "largest_moments_μB": ["Mo 0.81", "Mo 0.81", "Mo 0.81", "Mo -0.22", "Mo -0.22", "Mo -0.22", "Ag 0.10"], "Bader_charges_e": ["Ag -0.07"], "one_electron_levels_in_the_gap_eV": {"HSE06": ["0.38 (×2): up, filled, 64% on Mo, 29% on Te, 7% on Ag"], "r²SCAN+rVV10 with spin–orbit coupling": ["0.40 (×2): filled"]}, "charge_correction_eV": 0.63, "nearest_atoms": ["Ag 0.00 0.00 1.81", "Mo -1.79 1.04 -0.12", "Mo 1.79 1.04 -0.12", "Mo 0.00 -2.06 -0.13", "Te 1.73 -2.98 1.74", "Te -1.73 -2.98 1.74", "Te 3.45 0.00 1.74", "Te -1.72 2.99 1.74", "Te 1.72 2.99 1.74", "Te -3.45 0.00 1.74", "Te 0.00 0.00 -1.86"], "next_states_found": [{"higher_by_eV": {"HSE06": 0.18}, "net_spin_μB": 0, "structure": "One Ag lies 0.09 Å outwards from a site of Te, with 3 Mo at 2.80, 2.84 and 2.86 Å. Its moments are opposed (a broken-symmetry state), so this isn't a true gap between multiplets."}, {"higher_by_eV": {"HSE06": 0.39}, "net_spin_μB": 0, "structure": "One Ag lies 0.12 Å outwards and 0.09 Å sideways from a site of Te, with 3 Mo at 2.81 (×2) and 2.83 Å and 4 Te at 3.36 (×2) and 3.39 (×2) Å."}]}], "lowest_neutral_shapes_of_the_search": [{"method": "r²SCAN+rVV10, roughly, in the small cell", "above_the_lowest_eV": 0.0, "net_spin_μB": 1, "structure": "One Ag lies 0.07 Å outwards and 0.09 Å sideways from a site of Te, with 3 Mo at 2.81 Å and 2 Te at 3.38 Å."}, {"method": "r²SCAN+rVV10, roughly, in the small cell", "above_the_lowest_eV": 1.93, "net_spin_μB": 1, "structure": "One Mo lies 0.20 Å along the normal and 1.27 Å sideways from a site of Mo, with 2 Mo at 2.66 and 2.72 Å, 6 Te at 2.68, 2.71 (×2), 2.97, 3.01 and 3.21 Å and 1 Ag at 2.80 Å. From it, that site's other neighbours are 1 Te at 4.09 Å. One Ag lies 0.24 Å outwards and 0.35 Å sideways from a site of Te, with 3 Mo at 2.77, 2.80 and 2.83 Å and 3 Te at 3.16, 3.22 and 3.27 Å. Those two sites are 2.72 Å apart."}, {"method": "r²SCAN+rVV10, roughly, in the small cell", "above_the_lowest_eV": 2.02, "net_spin_μB": 1, "structure": "One Mo lies 0.33 Å from the sheet's middle plane, in a hollow, with 2 Mo at 2.63 and 2.66 Å, 6 Te at 2.69 (×2), 2.72, 2.89, 2.97 and 3.18 Å and 1 Ag at 2.69 Å. One Ag lies 0.37 Å inwards and 1.11 Å sideways from a site of Te, with 4 Mo at 2.69, 2.74, 3.25 and 3.54 Å and 3 Te at 2.84, 2.91 and 3.26 Å. A site of Mo is empty, and around it Te–Te is 3.46 (×2), 3.57, 3.63, 3.69 and 4.06 Å, against 3.54 and 3.59 Å in the perfect sheet. Those two sites are 2.72 Å apart. The sheet bends by 0.1 Å across the cell."}], "run_times": ["r²SCAN+rVV10 single point in our DFT code (36 atoms): 14 s on 4 vCPUs (AMD EPYC).", "r²SCAN+rVV10 rough relaxations of the search, up to eight in turn, in our DFT code, 18 runs (36 atoms): 42 to 2,122 s each on 4 vCPUs (AMD EPYC, Intel Xeon).", "relaxations with a learned potential, and not DFT (36 atoms): 3 s on one shared H100.", "relaxations with the learned potential PET-MAD, and not DFT (36 atoms): 56 s on 16 vCPUs (AMD EPYC).", "r²SCAN+rVV10 single point in our DFT code, 6 runs (108 atoms): 43 to 375 s each on 16 vCPUs (AMD EPYC, Intel Xeon).", "r²SCAN+rVV10 relaxation in our DFT code, 9 runs (108 atoms): 148 to 522 s each on 16 vCPUs (AMD EPYC, AMD EPYC 9755, Intel Xeon).", "HSE06 single point in our DFT code (108 atoms): 14 s on one H100.", "HSE06 relaxation in our DFT code, 5 runs (108 atoms): 146 to 1,236 s each on 16 vCPUs (AMD EPYC, AMD EPYC 9755, Intel Xeon).", "HSE06 relaxation in our DFT code, 4 runs (108 atoms): 29 to 61 s each on one H100.", "HSE06 search for a lower electronic state in our DFT code, 4 runs (108 atoms): 50 to 78 s each on one H100.", "r²SCAN+rVV10 search for a lower electronic state in our DFT code, 5 runs (108 atoms): 681 to 2,926 s each on 16 vCPUs (AMD EPYC, Intel Xeon).", "screened hybrid single point in our DFT code (108 atoms): 31 s on one H200.", "screened hybrid single point with a search for a lower electronic state in our DFT code, 4 runs (108 atoms): 50 to 198 s each on one H100.", "rev-vdW-DF2 single point in our DFT code (108 atoms): 26 s on 16 vCPUs (AMD EPYC).", "rev-vdW-DF2 relaxation with a search for a lower electronic state in our DFT code, 4 runs (108 atoms): 106 to 227 s each on 16 vCPUs (AMD EPYC, Intel Xeon).", "r²SCAN+rVV10 spin–orbit single point in our DFT code (108 atoms): 15 s on one H200.", "r²SCAN+rVV10 spin–orbit single point with a search for a lower electronic state in our DFT code, 4 runs (108 atoms): 30 to 62 s each on one H100."]}